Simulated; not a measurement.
{"material": "amorphous SiO₂/largely crystalline HfO₂ with an oxide layer of 50% Ba and 50% Mg, at 10.9×10¹⁴ cations/cm²", "family": "thinner and thicker dipole layers between amorphous silica and largely crystalline hafnia", "design": {"dopant": "Ba", "codopant": "Mg", "share": 50, "cations": 12}, "added_cations_1e14_per_cm2": {"Ba": 5.44, "Mg": 5.44}, "method": "Learned potentials made this structure. NEP89 quenched the two films, and PET-MAD relaxed them, and then, with every mass set to 25 u, melted the middle of the stack at 5000 K, held it at 3200 K for 4.5 ps, cooled it to 1400 K in 9 ps and then to 100 K, and relaxed it. r²SCAN at 500 eV (PAW, Γ point, dipole correction) then relaxed it for up to 12 steps, towards 0.12 eV/Å. Atoms tagged 0 stayed where the potentials put them, and those tagged 2 moved as one body. The undoped stacks' and crystalline oxides' values were calculated beforehand in the DFT code, with the same PAW files. A threshold shift is the vacuum step of a blank, which is the same stack with a layer of HfO₂, less this stack's. The blank's layer has as many cations as this one. What HSE06 adds to the blank is taken from a blank with eight. No cell was tested for whether bonds still join the silica to the hafnia.", "check_against_measurements": "At this dose the method failed its check. With La, Al and Y, mean shifts from the blank were 0.37 V off, where predicting no shift gives 0.29, though the three came out in the measured order. From the stack with no layer, which wasn't the check's zero, they were 0.20 V off. The measured values were interpolated or scaled from other doses, and the other elements and quantities are unchecked at this one. No measured shift was compared for Ba. Measured with Mg alone, in other stacks: −0.2 V (Ritzenthaler et al., ICICDT 2015) and −0.5 V (Sato et al., VLSI Symposium 2008), both at unknown doses.", "limits": "There is no silicon channel, gate metal or fixed charge, and the layer was put at the interface by hand. The potentials have no explicit long-range electrostatics. PET-MAD's energies favour large dipoles more than r²SCAN's do, so it probably exaggerates differences between layers. The slab's free faces can set its gap. The melt's height is fixed by an assumed volume for each oxide, which the added thickness mostly repeats.", "note": "This is one small glass. Its step scatters from glass to glass by 0.6 to 1.2 V, depending on the layer, so only the mean of many is a prediction. A state's shares are as the DFT code divides it among the atoms, and another division would give other shares.", "zero_of_the_shifts": "The blank only adds HfO₂ to HfO₂, which should shift nothing, yet its vacuum step lies 0.41 ± 0.05 V from that of the stack with no layer, for an unknown cause. So the zero of these shifts is unsure by about that much, and those from the blank were mostly more negative than the measured ones.", "threshold_shift_of_all_cells_V": {"mean": -1.386, "standard_error": 0.094, "cells": 127, "mean_from_the_stack_with_no_layer": -0.976}, "r2SCAN": {"vacuum_step_hafnia_less_silica_eV": -2.401, "slab_gap_eV": 3.237, "highest_filled_state_shares": {"Si": 0.04, "O": 0.95, "Hf": 0.0, "Ba": 0.0, "Mg": 0.01}, "lowest_empty_state_shares": {"Si": 0.0, "O": 0.4, "Hf": 0.6, "Ba": 0.0, "Mg": 0.0}, "threshold_shift_V": 1.053, "largest_force_left_eV_per_angstrom": 0.071, "dopants": {"Ba": {"effective_coordination_number": 5.88, "oxygen_bond_angstrom": 2.747, "share_of_its_oxygens_on_Si": 0.68, "share_of_its_oxygens_on_Hf": 0.39}, "Mg": {"effective_coordination_number": 4.41, "oxygen_bond_angstrom": 2.021, "share_of_its_oxygens_on_Si": 0.54, "share_of_its_oxygens_on_Hf": 0.5}}, "Si_O_Si_bridges": 38, "oxygens_on_one_Si": 20, "O_O_bonds": 0}, "structure_from_the_learned_potentials": {"cell_angstrom": [10.5, 10.5, 30.0], "elements": "Si O Si Si Si O O O O Si O O Si O O O O O Si O O Si O O Si Si O Si O Si O O O O Si O O Si O Si O O O Si Si O Si Si Si O Si O O O Si O O O O O O O O Si O O O O O Si O O O Hf Hf Hf Hf Hf Hf O Hf O Hf O O O O O Hf Hf O O O O Hf O O O Hf O O O O O Hf O O O O Hf Hf Hf Hf O O O O O O O O Hf O Hf O O O Hf O O O O Hf O O O O Hf O Hf O O Hf O O Ba Mg O O Ba O Mg Mg O Ba O Ba Mg O O O Ba Ba O Mg Mg O O", "tags": "111101100011101111100011001001100010010001111001001111000110010000110111121221211111212122211222211112121211212212112211112112211122112222221222111111111111111111111111", "positions_angstrom": [[0.411, 9.161, 17.514], [7.054, 2.074, 19.186], [8.059, 7.182, 13.878], [2.631, 7.841, 9.365], [8.864, 7.868, 6.339], [9.601, 2.279, 11.725], [2.071, 7.494, 10.805], [5.533, 2.681, 6.676], [7.373, 4.471, 6.036], [2.384, 2.802, 8.892], [1.146, 6.153, 15.209], [7.699, 0.298, 11.864], [5.583, 3.841, 11.46], [10.433, 10.126, 8.567], [3.238, 9.365, 9.311], [8.637, 1.265, 9.685], [9.536, 7.537, 10.331], [3.137, 1.512, 9.65], [8.151, 7.548, 9.508], [9.747, 3.645, 5.387], [7.304, 3.575, 8.48], [9.928, 2.061, 5.767], [4.238, 3.048, 11.823], [2.582, 2.704, 16.265], [4.35, 5.27, 8.796], [6.373, 3.944, 7.187], [0.794, 8.592, 15.965], [0.784, 9.171, 7.555], [3.167, 4.187, 8.677], [8.328, 1.878, 15.598], [9.298, 4.298, 10.242], [6.188, 0.344, 5.658], [8.029, 0.079, 7.503], [1.421, 7.861, 8.24], [10.497, 3.499, 10.999], [2.064, 2.247, 7.428], [4.922, 0.519, 8.01], [6.946, 9.31, 11.835], [10.311, 8.581, 6.418], [8.949, 4.845, 6.169], [3.718, 6.763, 8.876], [9.792, 1.925, 14.98], [8.603, 5.852, 13.14], [8.404, 4.685, 8.985], [4.177, 0.196, 9.373], [1.906, 10.106, 6.872], [2.13, 1.106, 6.295], [8.119, 1.711, 11.164], [5.07, 1.144, 6.51], [5.334, 5.141, 7.528], [4.087, 9.385, 13.45], [6.789, 6.757, 14.775], [5.169, 0.257, 10.585], [7.592, 6.005, 9.441], [7.746, 10.481, 5.897], [3.649, 1.097, 5.712], [9.071, 6.394, 5.664], [5.158, 4.815, 10.152], [5.52, 9.234, 12.612], [9.815, 1.931, 7.396], [0.899, 1.515, 5.297], [0.446, 7.72, 13.204], [9.45, 4.824, 7.726], [9.256, 0.728, 8.335], [8.181, 7.773, 7.824], [7.981, 8.925, 5.457], [3.908, 4.383, 19.674], [7.935, 8.454, 12.863], [8.751, 1.072, 5.18], [0.307, 7.446, 14.788], [7.126, 8.566, 10.347], [1.064, 2.945, 9.862], [1.776, 6.98, 21.164], [7.042, 9.171, 24.391], [3.72, 3.407, 17.628], [8.792, 6.587, 23.292], [5.289, 1.335, 23.29], [3.41, 2.828, 20.867], [5.29, 6.585, 23.293], [4.284, 10.28, 14.798], [7.153, 3.073, 20.936], [10.125, 10.198, 20.052], [8.916, 0.881, 18.964], [2.975, 10.307, 12.61], [1.788, 10.466, 24.76], [8.759, 1.794, 21.138], [0.045, 5.178, 22.813], [6.748, 4.578, 19.607], [0.041, 9.174, 24.392], [1.79, 6.585, 23.296], [0.037, 10.428, 22.808], [5.05, 9.557, 20.392], [2.054, 9.456, 20.507], [3.538, 10.423, 22.805], [0.041, 3.922, 24.394], [7.042, 2.448, 23.002], [1.788, 2.772, 24.817], [7.355, 10.046, 19.503], [8.547, 5.73, 19.508], [7.454, 3.366, 15.442], [1.832, 4.147, 20.977], [8.792, 8.023, 24.819], [5.353, 7.044, 21.202], [5.29, 10.464, 24.762], [6.89, 8.426, 20.664], [0.042, 7.704, 23.002], [8.4, 5.066, 17.656], [8.776, 4.324, 20.993], [8.788, 10.464, 24.766], [3.568, 8.25, 20.816], [8.792, 1.336, 23.291], [3.541, 9.171, 24.39], [0.254, 8.497, 20.655], [1.79, 8.025, 24.82], [3.508, 1.738, 19.144], [9.184, 7.558, 15.067], [7.042, 10.421, 22.806], [3.54, 7.698, 23.004], [8.516, 2.097, 17.258], [8.831, 7.428, 20.968], [1.598, 10.214, 17.741], [5.462, 0.615, 19.029], [0.04, 2.456, 22.999], [6.944, 3.626, 17.515], [1.742, 1.684, 21.213], [7.041, 7.698, 23.003], [8.787, 5.214, 24.763], [2.07, 5.592, 19.556], [0.052, 2.201, 19.141], [0.053, 5.137, 19.459], [5.29, 2.772, 24.816], [3.537, 5.171, 22.81], [0.029, 3.27, 20.798], [5.315, 9.983, 17.518], [7.038, 5.172, 22.808], [3.54, 2.449, 23.002], [5.288, 5.213, 24.766], [3.539, 3.92, 24.393], [8.792, 2.772, 24.819], [1.788, 1.337, 23.288], [5.316, 2.042, 21.2], [5.291, 8.023, 24.816], [7.041, 3.92, 24.391], [1.79, 5.215, 24.773], [0.371, 7.935, 18.661], [0.186, 4.101, 16.457], [10.047, 6.282, 11.852], [0.674, 4.595, 11.939], [5.379, 2.156, 17.293], [0.554, 9.5, 11.409], [6.983, 7.196, 19.118], [5.27, 5.878, 19.31], [3.958, 1.229, 11.712], [2.339, 5.0, 17.691], [7.368, 8.553, 16.739], [6.926, 2.82, 11.222], [3.338, 7.289, 16.337], [5.47, 0.688, 15.934], [5.256, 4.799, 17.319], [9.47, 9.936, 17.494], [5.845, 4.82, 12.685], [1.66, 0.698, 15.151], [3.039, 5.782, 12.517], [7.324, 0.641, 15.392], [7.084, 4.835, 14.09], [1.584, 0.638, 19.483], [3.547, 7.929, 13.871], [3.564, 7.08, 19.192]]}, "structure_after_r2SCAN": {"cell_angstrom": [10.5, 10.5, 30.0], "elements": "Si O Si Si Si O O O O Si O O Si O O O O O Si O O Si O O Si Si O Si O Si O O O O Si O O Si O Si O O O Si Si O Si Si Si O Si O O O Si O O O O O O O O Si O O O O O Si O O O Hf Hf Hf Hf Hf Hf O Hf O Hf O O O O O Hf Hf O O O O Hf O O O Hf O O O O O Hf O O O O Hf Hf Hf Hf O O O O O O O O Hf O Hf O O O Hf O O O O Hf O O O O Hf O Hf O O Hf O O Ba Mg O O Ba O Mg Mg O Ba O Ba Mg O O O Ba Ba O Mg Mg O O", "tags": "111101100011101111100011001001100010010001111001001111000110010000110111121221211111212122211222211112121211212212112211112112211122112222221222111111111111111111111111", "positions_angstrom": [[0.941, 9.452, 17.317], [7.685, 2.463, 18.951], [8.515, 7.334, 13.79], [2.61, 7.818, 9.368], [8.864, 7.868, 6.339], [9.679, 2.356, 11.737], [2.001, 7.42, 10.781], [5.533, 2.681, 6.676], [7.373, 4.471, 6.036], [2.384, 2.802, 8.892], [1.655, 6.382, 15.028], [7.819, 0.404, 11.858], [5.7, 3.95, 11.48], [10.433, 10.126, 8.567], [3.208, 9.368, 9.398], [8.697, 1.324, 9.683], [9.686, 7.62, 10.212], [3.166, 1.536, 9.674], [8.257, 7.565, 9.488], [9.747, 3.645, 5.387], [7.304, 3.575, 8.48], [9.928, 2.061, 5.767], [4.386, 3.165, 11.979], [3.263, 3.014, 15.942], [4.35, 5.27, 8.796], [6.373, 3.944, 7.187], [1.269, 8.835, 15.791], [0.784, 9.171, 7.555], [3.167, 4.187, 8.677], [8.838, 2.144, 15.35], [9.344, 4.298, 10.213], [6.188, 0.344, 5.658], [8.029, 0.079, 7.503], [1.421, 7.861, 8.24], [10.561, 3.563, 10.978], [2.064, 2.247, 7.428], [4.922, 0.519, 8.01], [7.217, 9.373, 11.826], [10.311, 8.581, 6.418], [8.949, 4.845, 6.169], [3.718, 6.763, 8.876], [10.3, 2.167, 14.725], [8.995, 6.047, 12.958], [8.416, 4.691, 8.985], [4.188, 0.192, 9.378], [1.906, 10.106, 6.872], [2.13, 1.106, 6.295], [8.211, 1.806, 11.154], [5.07, 1.144, 6.51], [5.334, 5.141, 7.528], [4.39, 9.503, 13.381], [7.233, 6.929, 14.677], [5.217, 0.294, 10.55], [7.658, 6.03, 9.487], [7.746, 10.481, 5.897], [3.649, 1.097, 5.712], [9.071, 6.394, 5.664], [5.164, 4.837, 10.157], [5.795, 9.279, 12.566], [9.815, 1.931, 7.396], [0.899, 1.515, 5.297], [0.787, 7.962, 13.086], [9.45, 4.824, 7.726], [9.256, 0.728, 8.335], [8.181, 7.773, 7.824], [7.981, 8.925, 5.457], [4.529, 4.743, 19.458], [8.312, 8.655, 12.85], [8.751, 1.072, 5.18], [0.772, 7.664, 14.658], [7.303, 8.62, 10.36], [1.074, 2.92, 9.852], [2.4, 7.337, 20.929], [7.668, 9.601, 24.148], [4.311, 3.716, 17.362], [9.418, 7.016, 23.049], [5.916, 1.765, 23.046], [4.024, 3.178, 20.609], [5.916, 7.014, 23.05], [4.698, 10.316, 14.769], [7.774, 3.456, 20.688], [10.722, 10.534, 19.823], [9.516, 1.22, 18.727], [3.244, 10.464, 12.65], [2.415, 10.896, 24.518], [9.389, 2.172, 20.902], [0.671, 5.608, 22.57], [7.354, 4.97, 19.404], [0.667, 9.603, 24.149], [2.416, 7.015, 23.054], [0.664, 10.857, 22.565], [5.655, 9.915, 20.163], [2.659, 9.808, 20.297], [4.165, 10.852, 22.562], [0.667, 4.351, 24.151], [7.668, 2.878, 22.759], [2.414, 3.201, 24.574], [7.941, 10.431, 19.277], [9.169, 6.08, 19.266], [7.985, 3.637, 15.218], [2.45, 4.495, 20.765], [9.418, 8.452, 24.576], [5.972, 7.422, 20.957], [5.916, 10.893, 24.519], [7.501, 8.782, 20.401], [0.668, 8.134, 22.759], [9.031, 5.324, 17.458], [9.398, 4.689, 20.764], [9.415, 10.894, 24.523], [4.184, 8.602, 20.555], [9.418, 1.766, 23.048], [4.167, 9.601, 24.147], [0.862, 8.85, 20.451], [2.417, 8.455, 24.577], [4.084, 2.086, 18.898], [9.653, 7.652, 14.991], [7.669, 10.851, 22.563], [4.166, 8.127, 22.761], [9.075, 2.364, 17.0], [9.43, 7.774, 20.772], [2.133, 10.502, 17.528], [6.072, 0.984, 18.802], [0.666, 2.885, 22.756], [7.533, 3.943, 17.268], [2.344, 2.05, 20.972], [7.668, 8.128, 22.76], [9.414, 5.643, 24.52], [2.691, 5.922, 19.334], [0.659, 2.55, 18.876], [0.675, 5.471, 19.248], [5.917, 3.201, 24.573], [4.163, 5.6, 22.567], [0.644, 3.634, 20.536], [5.865, 10.311, 17.344], [7.664, 5.602, 22.565], [4.166, 2.878, 22.759], [5.915, 5.642, 24.523], [4.165, 4.35, 24.15], [9.418, 3.202, 24.576], [2.414, 1.767, 23.045], [5.936, 2.41, 20.952], [5.917, 8.452, 24.574], [7.667, 4.349, 24.148], [2.417, 5.644, 24.53], [0.907, 8.243, 18.478], [0.74, 4.337, 16.268], [10.483, 6.49, 11.648], [0.832, 4.65, 11.85], [5.978, 2.459, 17.091], [0.71, 9.716, 11.335], [7.617, 7.571, 18.856], [5.881, 6.224, 19.028], [4.104, 1.377, 11.636], [2.913, 5.27, 17.486], [7.866, 8.929, 16.456], [7.004, 2.9, 11.226], [3.918, 7.606, 16.145], [5.915, 0.969, 15.703], [5.85, 5.108, 17.09], [10.01, 10.242, 17.288], [6.052, 4.996, 12.622], [2.14, 0.983, 14.959], [3.22, 5.844, 12.548], [7.792, 0.936, 15.165], [7.461, 5.048, 13.865], [2.168, 0.968, 19.26], [3.814, 8.05, 13.734], [4.17, 7.425, 18.939]]}, "run_times": ["melt and quench of 2 cells with the learned potential PET-MAD, 64 runs (168 atoms): 2,081 to 5,093 s each on 4 vCPUs (AMD EPYC, Intel Xeon).", "r²SCAN relaxation, 127 runs (168 atoms): 87 to 958 s each on 16 vCPUs (AMD EPYC, Intel Xeon).", "HSE06 single point, 4 runs (168 atoms): 447 to 773 s each on 16 vCPUs (AMD EPYC, Intel Xeon)."]}